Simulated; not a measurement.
{"title": "Be dissolved in Nb₄N₃", "series": ["Be in conducting nitrides, between the sites", "Be in conducting nitrides, on a metal's site", "Be in conducting nitrides, on a non-metal's site", "Guests in Nb₄N₃, between the sites", "Guests in Nb₄N₃, on the N site", "Guests in Nb₄N₃, on the Nb site"], "method": "Plane-wave PAW DFT in our DFT code, in a neutral periodic cell of the ideal crystal, of fixed size, at 0 K, with no zero-point energy or spin–orbit coupling. The learned potential PET-OMat-S 1.0 proposed starting structures, and gives none of the values. r²SCAN relaxed them with quicker settings: a 2×2×2 k-mesh, a smearing of 0.2 eV, coarser grids, larger cores for a host's late metals, and plane waves that fade out around 390 eV. r²SCAN's energies are single points at those structures, on a 6×6×6 mesh (interpolated from a coarser one) with that cutoff at 510 eV and a search for lower electronic and magnetic states, and are extrapolated from a smearing of 0.1 eV to none. PBEsol, RPBE and optB86b-vdW gave single points on the coarse mesh, with spin only where r²SCAN has moments and with those structures stretched to each one's own lattice, and take r²SCAN's correction for the mesh. As a second code, VASP repeated r²SCAN's single points on the coarse mesh, at 600 eV and with its own PAW datasets, and takes the same correction. It's left out where its run seems to have lost the guest's moment, or didn't converge.", "definitions": "A solution energy is that of putting one guest atom in the crystal, and is positive where that costs energy. The guest comes from hexagonal close-packed Be. A removed host atom goes to a reservoir at either of two limits. Each is where the host meets that pure element (body-centred cubic Nb; N₂ gas) or, if that comes first, where the other element's vacancies cost nothing. Each method has its own limits, which are named as in r²SCAN. These are outer bounds, which ignore antisites, the host's other compounds and any that the guest would form. A relaxation volume is by how much the defect would swell the crystal at a fixed shape (which the bulk modulus also assumes), from the cell's pressure. The strain energy is roughly what that swelling would take off the solution energy, and hasn't been taken off. A route's highest saddle includes the making of any vacancy, and so is its activation energy in equilibrium, along its easiest direction. Routes and sites that aren't listed aren't compared, and may be lower.", "known_errors": "These solution energies haven't been checked against measurements. Interstitials' barriers in compounds haven't been checked against measurements. In compounds, activation energies were on average 51% off the measured ones, and 9 of 10 were too high. That misses our mark for the values. In tests, a final mesh 1.6 times as dense moved 9 solution energies by 0.03 eV on average (0.9% of their size, and 0.06 eV at most). Cells of twice the size moved 15 solution energies by 0.05 eV on average (1.4% of their size, and 0.19 eV at most). VASP in our DFT code's place moved 9 solution energies by 0.01 eV on average (0.3% of their size, and 0.03 eV at most).", "doubts": ["Some of these results are doubtful; see the notes after them."], "host": {"name": "Nb₄N₃", "structure": "Nb₄N₃ type, which is rock salt with ordered vacancies on a quarter of the nitrogen sites", "space_group": "I4/mmm (139)", "r²SCAN lattice constants, Å": [4.396, 4.396, 8.615], "r²SCAN bulk modulus, GPa": 299, "supercell": "112 sites, at least 12.31 Å from their images", "formation energy, eV per atom": {"r²SCAN": -1.13, "PBEsol": -1.17, "RPBE": -0.84, "optB86b-vdW": -1.16, "r²SCAN in VASP": -1.14}, "r²SCAN mean Bader charges, e": {"Nb": 1.36, "N": -1.82}, "r²SCAN chemical potentials, in eV from the pure elements'": {"Nb-rich (where N vacancies cost nothing)": {"Nb": -0.1, "N": -2.51}, "N-rich (where Nb vacancies cost nothing)": {"Nb": -1.73, "N": -0.34}}}, "sites": {"on the Nb site": {"solution energy, eV": {"against pure Nb": {"r²SCAN": 1.65, "PBEsol": 1.79, "RPBE": 1.43, "optB86b-vdW": 1.68, "r²SCAN in VASP": 1.67}, "Nb-rich (where N vacancies cost nothing)": {"r²SCAN": 1.55, "PBEsol": 1.77, "RPBE": 1.36, "optB86b-vdW": 1.66, "r²SCAN in VASP": 1.57}, "N-rich (where Nb vacancies cost nothing)": {"r²SCAN": -0.07, "PBEsol": -0.27, "RPBE": -0.01, "optB86b-vdW": -0.35, "r²SCAN in VASP": -0.06}}, "agreement": "r²SCAN, PBEsol, RPBE and optB86b-vdW put its value against pure Nb from 1.43 to 1.79 eV, a spread of 22% of r²SCAN's value.", "in r²SCAN": {"guest's nearest atoms' distances, Å": {"N": [1.72, 1.73, 1.75]}, "guest's Bader charge, e": 1.72, "guest's Bader volume, Å³": 1.9, "guest's moment, μB": 0.0, "relaxation volume, Å³": -3.2, "those distances in the perfect crystal, Å": {"N": [2.2, 2.2, 2.2, 2.2, 2.23]}, "guest's distance from the site, Å": 0.72, "largest move of a host atom, Å": 0.16, "strain energy of the fixed cell, eV": 0.01, "atoms around the guest (x y z from it, Å)": "N -1.64 0.38 -0.36; N 0.38 -1.64 -0.36; N 0.39 0.39 1.66; Nb -1.83 0.40 1.81; Nb -1.83 -1.83 -0.29; Nb 0.40 -1.83 1.81; N 0.40 2.60 -0.36; N 2.60 0.40 -0.36; Nb -1.82 0.40 -2.52; Nb 0.40 -1.82 -2.52; Nb -1.77 2.58 -0.30; Nb 2.58 -1.77 -0.30; Nb 0.40 2.59 1.75; Nb 2.59 0.40 1.76", "each Wyckoff site's energy over the lowest, with the quicker settings, eV": [["4c", 0.14], ["4e", 0.0]]}}, "on the N site": {"solution energy, eV": {"against pure N": {"r²SCAN": 4.03, "PBEsol": 4.17, "RPBE": 3.24, "optB86b-vdW": 4.09, "r²SCAN in VASP": 4.05}, "Nb-rich (where N vacancies cost nothing)": {"r²SCAN": 1.52, "PBEsol": 1.45, "RPBE": 1.39, "optB86b-vdW": 1.41, "r²SCAN in VASP": 1.52}, "N-rich (where Nb vacancies cost nothing)": {"r²SCAN": 3.69, "PBEsol": 4.17, "RPBE": 3.22, "optB86b-vdW": 4.09, "r²SCAN in VASP": 3.7}}, "agreement": "r²SCAN, PBEsol, RPBE and optB86b-vdW put its value against pure N from 3.24 to 4.17 eV, a spread of 23% of r²SCAN's value.", "in r²SCAN": {"guest's nearest atoms' distances, Å": {"Nb": [2.19, 2.19, 2.29, 2.29, 2.29, 2.29]}, "guest's Bader charge, e": 0.16, "guest's Bader volume, Å³": 6.2, "guest's moment, μB": 0.0, "relaxation volume, Å³": 5.8, "those distances in the perfect crystal, Å": {"Nb": [2.2, 2.2, 2.2, 2.2, 2.23, 2.23]}, "guest's distance from the site, Å": 0.0, "largest move of a host atom, Å": 0.09, "strain energy of the fixed cell, eV": 0.02, "atoms around the guest (x y z from it, Å)": "Nb 0.00 0.00 -2.19; Nb 0.00 0.00 2.19; Nb -2.29 0.00 0.00; Nb 0.00 -2.29 0.00; Nb 2.29 0.00 0.00; Nb 0.00 2.29 0.00; N 2.20 0.00 -2.19; N -2.21 0.00 -2.19; N 0.00 2.20 2.19; N 0.00 -2.21 -2.19; N 0.00 2.21 -2.19; N -2.21 0.00 2.19; N 2.21 0.00 2.19; N 0.00 -2.20 2.19", "each Wyckoff site's energy over the lowest, with the quicker settings, eV": [["2a", 0.0], ["4d", 0.4]]}}, "added, as an interstitial": {"solution energy, eV": {"r²SCAN": 1.19, "PBEsol": 1.04, "RPBE": 1.07, "optB86b-vdW": 1.03, "r²SCAN in VASP": 1.2}, "agreement": "r²SCAN, PBEsol, RPBE and optB86b-vdW put it from 1.03 to 1.19 eV, a spread of 13% of r²SCAN's value.", "in r²SCAN": {"form": "The guest lies off the sites, 2.08 Å from the nearest.", "guest's nearest atoms' distances, Å": {"Nb": [2.22, 2.22, 2.26, 2.26, 2.26, 2.26]}, "guest's Bader charge, e": 0.41, "guest's Bader volume, Å³": 5.4, "guest's moment, μB": 0.0, "relaxation volume, Å³": 6.5, "atoms around the guest (x y z from it, Å)": "Nb 0.00 0.00 -2.22; Nb 0.00 0.01 2.22; Nb 0.00 -2.26 0.00; Nb 2.26 0.00 0.00; Nb -2.26 0.00 0.00; Nb 0.00 2.26 0.00; N 0.00 -2.21 -2.16; N 2.21 0.00 2.16; N 2.21 0.00 -2.16; N -2.21 0.00 -2.16; N 0.00 -2.21 2.16; N 0.00 2.21 -2.16; N -2.21 0.00 2.16; N 0.00 2.21 2.16; N 2.20 -2.20 0.00; N -2.20 -2.20 0.00; N -2.20 2.20 0.00; N 2.20 2.20 0.00", "strain energy of the fixed cell, eV": 0.03}}}, "compared": {"Nb-rich (where N vacancies cost nothing)": {"lowest of these sites": {"r²SCAN": "interstitial", "PBEsol": "interstitial", "RPBE": "interstitial", "optB86b-vdW": "interstitial", "r²SCAN in VASP": "interstitial"}, "each route's highest saddle over the guest on its lowest site, eV": {"as an interstitial": {"r²SCAN": 3.87, "PBEsol": 4.12, "RPBE": 3.8, "optB86b-vdW": 3.96, "r²SCAN in VASP": 3.88}, "by Nb vacancies": {"r²SCAN": 5.15, "PBEsol": 6.07, "RPBE": 4.64, "optB86b-vdW": 5.7, "r²SCAN in VASP": 5.16}}, "lowest of these routes": {"r²SCAN": "as an interstitial", "PBEsol": "as an interstitial", "RPBE": "as an interstitial", "optB86b-vdW": "as an interstitial", "r²SCAN in VASP": "as an interstitial"}}, "N-rich (where Nb vacancies cost nothing)": {"lowest of these sites": {"r²SCAN": "Nb site", "PBEsol": "Nb site", "RPBE": "Nb site", "optB86b-vdW": "Nb site", "r²SCAN in VASP": "Nb site"}, "each route's highest saddle over the guest on its lowest site, or in a pair with a vacancy where that lies lower, eV": {"as an interstitial": {"r²SCAN": 5.47, "PBEsol": 5.43, "RPBE": 5.14, "optB86b-vdW": 5.52, "r²SCAN in VASP": 5.49}, "by Nb vacancies": {"r²SCAN": 3.49, "PBEsol": 3.31, "RPBE": 3.23, "optB86b-vdW": 3.23, "r²SCAN in VASP": 3.51}}, "such a pair's depth under the lowest site, with its vacancy paid for and with no clusters, eV": {"on Nb sites": {"r²SCAN": 0.33, "PBEsol": -0.02, "RPBE": 0.25, "optB86b-vdW": 0.18, "r²SCAN in VASP": 0.35}}, "lowest of these routes": {"r²SCAN": "by Nb vacancies", "PBEsol": "by Nb vacancies", "RPBE": "by Nb vacancies", "optB86b-vdW": "by Nb vacancies", "r²SCAN in VASP": "by Nb vacancies"}}}, "notes_on_the_results": {"doubts": ["The route as an interstitial has doubts, which its own record lists."]}, "run_times": ["r²SCAN relaxation of the perfect supercell, in our DFT code (112 atoms): 61 s on 16 vCPUs (AMD EPYC).", "r²SCAN single points at the full cutoff, on the fine mesh with a search for lower electronic states, and on the coarse mesh, in our DFT code (112 atoms): 877 s on 16 vCPUs (AMD EPYC).", "single points in PBEsol, RPBE, optB86b-vdW, in our DFT code (112 atoms): 143 s on 8 vCPUs (AMD EPYC).", "relaxations of a reference crystal or molecule in each functional, in our DFT code, 8 runs (1 to 7 atoms): 6 to 106 s each on 8 vCPUs (AMD EPYC).", "a search for single sites' forms with the learned potential PET-OMat-S 1.0, which only proposes structures, 2 runs (112 atoms): 107 to 190 s each on 4 vCPUs (AMD EPYC).", "r²SCAN relaxations of one site, in our DFT code, 2 runs (112 atoms): 250 to 392 s each on 8 vCPUs (AMD EPYC 9755).", "r²SCAN single points at the full cutoff, on the fine mesh with a search for lower electronic states, and on the coarse mesh, in our DFT code, 7 runs (112 to 113 atoms): 39 to 53 s each on one H100.", "single points in PBEsol, RPBE, optB86b-vdW, in our DFT code, 3 runs (112 to 113 atoms): 12 to 31 s each on one H100.", "a search for forms and paths with the learned potential PET-OMat-S 1.0, which only proposes structures, 2 runs (113 atoms): 665 to 819 s each on 8 vCPUs (AMD EPYC).", "a stretch of the search for the lowest path, which is many r²SCAN relaxations and elastic bands, in our DFT code, 3 runs (113 atoms): 157 to 206 s each on one H100.", "a search for forms and paths with the learned potential PET-MAD-S 1.6, which only proposes structures (113 atoms): 2,381 s on 8 vCPUs (AMD EPYC)."]}